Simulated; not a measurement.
{"formula": "C36H30As2N2O4Pd", "space_group": "P-1", "property": "spin–orbit splittings at the band edges", "method": {"name": "r²SCAN with spin–orbit coupling", "program": "dft", "known_error": "In our tests on 11 semiconductors with no atom heavier than tellurium, r²SCAN's split-off energies were typically 5% under the measured ones (in Carrier and Wei, arXiv:cond-mat/0403409), while its gaps are usually too narrow, and its spin splittings have had only one test against measurement (Sakano et al., arXiv:1205.3005)."}, "notes": ["The bands, and so the gap, were made self-consistent with spin–orbit coupling, with no atom moved.", "The crystal has an inversion, which with time reversal keeps every level twofold, so no band's spins are split.", "Coordinates of k are in the reciprocal axes of the conventional cell.", "The remaining notes are on the crystal's structure and ground state.", "In a crystal of molecules, the gap in r²SCAN+rVV10 was typically 35 to 45% narrower than by G₀W₀ in our tests."], "values": {"r²SCAN_gap_without_the_coupling_eV": 3.0, "r²SCAN_gap_with_the_coupling_eV": 3.0, "valence_top_at": "zone-boundary point k = (0, 0, 0.5)", "conduction_bottom_at": "zone-boundary point k = (0.5, 0, 0)", "valence_spin_splitting_meV": 0, "valence_spin_splitting_coefficient_α_eV_Å": 0, "conduction_spin_splitting_meV": 0, "conduction_spin_splitting_coefficient_α_eV_Å": 0}, "structure": {"cell": {"a": 9.475, "b": 9.909, "c": 10.051, "alpha": 112.36, "beta": 90.4, "gamma": 115.2}, "sites": [["N", "2i", 0.2083, 0.145, 0.9639], ["H", "2i", 0.0404, 0.2848, 0.7928], ["H", "2i", 0.0514, 0.0234, 0.3361], ["H", "2i", 0.1192, 0.5341, 0.752], ["H", "2i", 0.0903, 0.767, 0.5056], ["H", "2i", 0.2016, 0.0692, 0.5659], ["H", "2i", 0.2191, 0.8415, 0.1403], ["H", "2i", 0.2936, 0.5447, 0.4579], ["H", "2i", 0.295, 0.8468, 0.9285], ["H", "2i", 0.3179, 0.458, 0.1422], ["H", "2i", 0.3536, 0.8428, 0.4383], ["H", "2i", 0.396, 0.3492, 0.739], ["H", "2i", 0.3993, 0.7123, 0.1077], ["H", "2i", 0.4478, 0.5872, 0.6822], ["H", "2i", 0.4121, 0.0806, 0.3852], ["H", "2i", 0.4437, 0.0843, 0.1418], ["Pd", "1a", 0, 0, 0], ["C", "2i", 0.006, 0.4816, 0.7833], ["C", "2i", 0.0392, 0.6605, 0.195], ["C", "2i", 0.0942, 0.4455, 0.1981], ["C", "2i", 0.1382, 0.1468, 0.4123], ["C", "2i", 0.1628, 0.2818, 0.3839], ["C", "2i", 0.1756, 0.8031, 0.7218], ["C", "2i", 0.1847, 0.7301, 0.1562], ["C", "2i", 0.1923, 0.8017, 0.5839], ["C", "2i", 0.222, 0.1724, 0.5409], ["C", "2i", 0.2399, 0.5149, 0.158], ["C", "2i", 0.2738, 0.4402, 0.4804], ["C", "2i", 0.2855, 0.658, 0.138], ["C", "2i", 0.3075, 0.8465, 0.8213], ["C", "2i", 0.3328, 0.331, 0.6384], ["C", "2i", 0.3413, 0.8453, 0.5462], ["C", "2i", 0.36, 0.4641, 0.6074], ["C", "2i", 0.4555, 0.8879, 0.7825], ["C", "2i", 0.4725, 0.8883, 0.6453], ["As", "2i", 0.0249, 0.2392, 0.2149], ["O", "2i", 0.2074, 0.1765, 0.8569], ["O", "2i", 0.3332, 0.2026, 0.0511]], "relaxed_in": "r²SCAN+rVV10", "starting_structure": "a measured one from the Crystallography Open Database"}, "ground_state": {"method": "r²SCAN+rVV10", "program": "dft", "energy_above_hull_meV_per_atom": 294, "magnetic_order": "none"}, "notes_on_the_results": {"notes": ["Without the coupling, neither edge is a threefold level that lies clear of the other bands, so no split-off energy is given."]}, "run_times": {"this_property": ["r²SCAN single point, 2 runs (75 atoms): 16 s (18 k-points) and 59 s (60 k-points) on 16 vCPUs (Intel Xeon).", "r²SCAN single point with band energies, 3 runs (75 atoms, 18 k-points): from 43 s (bands at 30 k-points) to 60 s (bands at 70 k-points) on 16 vCPUs (Intel Xeon), summing to 2.7 min.", "r²SCAN+SOC single point with band energies (75 atoms, 18 k-points, with a search for the band edges over many further k-points): 56 s on 16 vCPUs (Intel Xeon).", "Together these used 78 vCPU-minutes."]}}